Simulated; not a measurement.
{"formula": "HfPd2Cu", "space_group": "I4/mmm", "property": "relaxed structure and formation energy", "method": {"name": "r²SCAN", "program": "dft", "known_error": "On alloys and other crystals with few anions or none in our tests, it missed measured formation enthalpies by 0.05 eV per atom and volumes by 1.5% on average. Its competing phases and elements may have used any of our builds. Put on one zero, their energies agreed within 0.13 meV per atom in nine of ten, but about one magnetic run in fifty ended in another state."}, "notes": ["A learned potential took the relaxation's first steps, and DFT finished it. No distortion of lower symmetry was looked for, except any that an order of spins or orbitals brings, so the crystal may be unstable against one.", "The values with spin–orbit coupling rest on a further run, with no atom moved. All the others leave it out.", "The hull is built from a list of measured and predicted phases of these elements, in the same method. Most of those were relaxed by a learned potential and then loosely by DFT, which in a few left the potential's cell as it was.", "In our tests the cohesive energies of 22 transition metals missed by 0.4 eV per atom on average, and a compound carries its elements' errors in proportion.", "The states at the Fermi level are averaged over about 0.1 eV.", "The formation energy is relative to hcp Hf, fcc Pd (ferromagnetic in r²SCAN, unlike the real metal; the moments lower that metal by about 10 meV per Pd atom) and fcc Cu.", "Our list of phases has no other structure of this formula, so none was compared."], "values": {"formation_energy_eV_per_atom": -0.642, "energy_above_hull_meV_per_atom": 21, "cohesive_energy_eV_per_atom": 5.26, "band_gap_eV": 0.0, "states_at_fermi_level_per_eV_per_atom": 0.37, "unenhanced_sommerfeld_coefficient_mJ_per_K2_per_mol_of_atoms": 0.87, "density_g_per_cm3": 12.38, "volume_Å3_per_atom": 15.25, "magnetic_order": "none", "formation_energy_with_spin_orbit_eV_per_atom": -0.643, "band_gap_with_spin_orbit_eV": 0.0, "states_at_fermi_level_with_spin_orbit_per_eV_per_atom": 0.37, "dimensions_of_bonding": 3, "is_polar": false, "nearest_neighbours_Å": {"Hf–Pd": 2.78, "Pd–Cu": 2.78}, "neighbours": {"Hf": "8 Pd at 2.78 Å and 4 Cu at 2.80 Å [cuboctahedron]", "Pd": "4 Hf at 2.78 Å, 4 Cu at 2.78 Å and 4 Pd at 2.80 Å [cuboctahedron]", "Cu": "8 Pd at 2.78 Å and 4 Hf at 2.80 Å [cuboctahedron]"}, "shortest_distances_of_other_pairs_Å": {"Hf–Hf": 3.96, "Cu–Cu": 3.96}, "lowest_mixture_of_other_formulas": [{"formula": "HfPd3", "space_group": "P6_3/mmc", "share_of_atoms": 0.4, "formation_energy_eV_per_atom": -0.881, "structure_is_from": "the Materials Project"}, {"formula": "Hf2Pd3Cu", "space_group": "P4mm", "share_of_atoms": 0.3, "formation_energy_eV_per_atom": -0.7, "structure_is_from": "OQMD"}, {"formula": "HfPdCu4", "space_group": "F-43m", "share_of_atoms": 0.3, "formation_energy_eV_per_atom": -0.333, "structure_is_from": "OQMD"}], "energy_above_that_mixture_meV_per_atom": 21}, "structure": {"cell": {"a": 3.959, "c": 7.784}, "sites": [["Hf", "2a", 0, 0, 0], ["Pd", "4d", 0, 0.5, 0.25], ["Cu", "2b", 0, 0, 0.5]], "relaxed_in": "r²SCAN", "before_relaxation": {"source": "a calculated one from the Open Quantum Materials Database", "space_group": "I4/mmm", "cell": {"a": 3.991, "c": 7.834}, "sites": [["Hf", "2a", 0, 0, 0], ["Pd", "4d", 0, 0.5, 0.25], ["Cu", "2b", 0, 0, 0.5]]}}, "notes_on_the_results": {"notes": ["The relaxed crystal is itself among the listed phases, one from OQMD.", "No lower state came from starting with parallel or opposed spins."]}, "run_times": {"relaxation_and_ground_state": ["The learned potential PET-MAD, first guess at the structure, which DFT may not use (4 atoms): 14 s on 4 vCPUs (AMD EPYC).", "r²SCAN single point, 8 runs: from 5 s (4 atoms, 600 k-points, light settings) to 25 s (8 atoms, 300 k-points, spin-polarised, light settings) on 4 vCPUs, summing to 1.7 min.", "r²SCAN relaxation, 2 runs (4 atoms): 7 s (600 k-points, 5 steps) and 22 s (3,456 k-points, 6 steps) on 4 vCPUs.", "r²SCAN single point with band energies (4 atoms, 800 k-points, bands at 301 k-points): 8 s on 4 vCPUs (Intel Xeon 6975P-C).", "r²SCAN single point with density of states (4 atoms, 15×15×15 k-mesh): 26 s on 4 vCPUs (Intel Xeon 6975P-C).", "r²SCAN+SOC single point with density of states (4 atoms, 15×15×15 k-mesh): 15 s on 16 vCPUs (AMD EPYC).", "Together these used 16 vCPU-minutes."]}}